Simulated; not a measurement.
{"formula": "K2Ge2Se5", "space_group": "P2_1/m", "property": "relaxed structure and formation energy", "method": {"name": "r²SCAN+rVV10", "program": "dft"}, "notes": ["A learned potential took the relaxation's first steps, and DFT finished it. No distortion of lower symmetry was looked for, except any that an order of spins or orbitals brings, so the crystal may be unstable against one.", "The hull is built from a list of measured and predicted phases of these elements, in the same method. Most of those were relaxed by a learned potential and then loosely by DFT, which in a few left the potential's cell as it was.", "A label such as K1 counts that element's sites, in the structure's order.", "The formation energy is relative to bcc K, diamond Ge and trigonal Se.", "The gap in r²SCAN+rVV10 is typically 20 to 30% too narrow, by our tests."], "caution": "Some of these results are doubtful; see the notes after them.", "values": {"formation_energy_eV_per_atom": -0.791, "energy_above_hull_meV_per_atom": 0, "cohesive_energy_eV_per_atom": 3.4, "band_gap_eV": 2.32, "gap_is_direct": true, "least_direct_gap_eV": 2.32, "density_g_per_cm3": 3.61, "volume_Å3_per_atom": 31.58, "magnetic_order": "none", "dimensions_of_bonding": 3, "is_polar": false, "nearest_neighbours_Å": {"Ge–Se": 2.28, "K–Se": 3.15}, "neighbours": {"K1 and K2": "7 Se at 3.27 to 4.04 Å and 1 Ge at 3.83 to 3.87 Å [2 more Se at 4.18 Å]", "K3": "6 Se at 3.15 to 3.68 Å [KSe₆ octahedron, uneven bonds, angles 65 to 111°; 2 more Se at 4.20 to 4.21 Å]", "Ge1, Ge2 and Ge3": "4 Se at 2.28 to 2.39 Å [GeSe₄ tetrahedron, angles 106 to 112°]", "Se1, Se5 and Se6": "2 Ge at 2.36 to 2.39 Å (105 to 106° apart) and 2 K at 3.56 to 3.68 Å", "Se2 and Se4": "1 Ge at 2.28 Å and 4 K (3 at 3.15 to 3.28 and 1 at 3.95 to 4.04 Å)", "Se3": "2 Ge at 2.39 Å (106° apart)", "Se7": "1 Ge at 2.28 Å and 4 K (2 at 3.27 and 2 at 3.37 Å)"}, "shortest_distances_of_other_pairs_Å": {"Ge–Ge": 3.74}, "lowest_mixture_of_other_formulas": [{"formula": "K4Ge3Se8", "space_group": "Ccce", "share_of_atoms": 0.833, "formation_energy_eV_per_atom": -0.884, "structure_is_by_analogy": true}, {"formula": "GeSe2", "space_group": "I-42d", "share_of_atoms": 0.167, "formation_energy_eV_per_atom": -0.301, "structure_is_from": "the Materials Project"}], "energy_above_that_mixture_meV_per_atom": -4}, "measured": ["Measured at an unlisted temperature: a = 9.806 Å, b = 11.544 Å, c = 10.202 Å and β = 90.60° (Zeitschrift für Kristallographie 206, 101, 1993; COD 8104432). The relaxed volume is 1.6% smaller. In the measured cell, the relaxed fractional coordinates put the farthest atom 0.50 Å from its measured place.", "Measured on K4Ge4Se10 (monoclinic, second modification): density 3.669 g/cm³ (100 K, X-ray density).", "Measured: volume 32.08 Å³/atom (diffraction)."], "structure": {"cell": {"a": 9.854, "b": 11.677, "c": 9.884, "beta": 91.43}, "sites": [["K", "2e", 0.0806, 0.25, 0.4281], ["K", "2e", 0.4285, 0.25, 0.0854], ["K", "4f", 0.3442, 0.0006, 0.6575], ["Ge", "2e", 0.0841, 0.25, 0.8192], ["Ge", "2e", 0.8175, 0.25, 0.0816], ["Ge", "4f", 0.2454, 0.5863, 0.2471], ["Se", "2e", 0.0553, 0.25, 0.0559], ["Se", "2e", 0.3093, 0.25, 0.7734], ["Se", "2e", 0.6508, 0.25, 0.6481], ["Se", "2e", 0.7684, 0.25, 0.3055], ["Se", "4f", -0.008, 0.0821, 0.7134], ["Se", "4f", 0.2874, 0.5819, 0.011], ["Se", "4f", 0.3368, 0.0766, 0.3393]], "relaxed_in": "r²SCAN+rVV10", "before_relaxation": {"source": "a measured one from the Crystallography Open Database", "space_group": "P2_1/m", "cell": {"a": 9.806, "b": 11.544, "c": 10.202, "beta": 90.6}, "sites": [["K", "2e", 0.0412, 0.25, 0.4164], ["K", "2e", 0.4045, 0.25, 0.1063], ["K", "4f", 0.3611, 0.0068, 0.6676], ["Ge", "2e", 0.0917, 0.25, 0.8231], ["Ge", "2e", 0.7994, 0.25, 0.0552], ["Ge", "4f", 0.2331, 0.5857, 0.2631], ["Se", "2e", 0.0393, 0.25, 0.0474], ["Se", "2e", 0.3193, 0.25, 0.8017], ["Se", "2e", 0.6735, 0.25, 0.6265], ["Se", "2e", 0.7349, 0.25, 0.2686], ["Se", "4f", 0.0067, 0.0815, 0.7133], ["Se", "4f", 0.2962, 0.5805, 0.0405], ["Se", "4f", 0.317, 0.0791, 0.3575]]}}, "notes_on_the_results": {"notes": ["The crystal's relaxation moved far from the starting structure.", "Through its 4 Se, each Ge shares corners with 3 Ge (Ge–Se–Ge 105 to 106°). That count leaves out K.", "Another structure of this formula, one from the Materials Project in space group P2_1/c, lies 2 meV per atom below the crystal, which counts as a tie, and its volume is about 2% smaller.", "No moments survive from a start with parallel spins.", "The band gap is direct, at Γ. The valence bands are as high at the zone-boundary point k = (0.5, 0, 0), to within 0.01 eV. Here k is in the reciprocal axes of the conventional cell."], "on_the_method": {"known_error": "On compounds with a large volume per atom in our tests, it missed measured formation enthalpies by 0.06 eV per atom and volumes by 1.7% on average. Its competing phases and elements may have used any of our builds. Put on one zero, their energies agreed within 0.13 meV per atom in nine of ten, but about one magnetic run in fifty ended in another state."}}, "run_times": {"relaxation_and_ground_state": ["The learned potential PET-MAD, first guess at the structure, which DFT may not use (36 atoms): 12 s on 4 vCPUs (AMD EPYC).", "r²SCAN+rVV10 single point (36 atoms, 8 k-points, spin-polarised): 29 s on 16 vCPUs (Intel Xeon).", "r²SCAN+rVV10 relaxation, 3 runs (36 atoms): from 55 s (8 k-points, 9 steps) to 2.1 min (8 k-points, 12 steps) on 16 vCPUs (Intel Xeon), summing to 4.1 min.", "r²SCAN+rVV10 single point with band energies, 3 runs (36 atoms, 8 k-points): from 23 s (bands at 10 k-points) to 93 s (bands at 57 k-points) on 16 vCPUs (Intel Xeon), summing to 2.6 min.", "Together these used 1.9 vCPU-hours."]}}